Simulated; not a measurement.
{"formula": "EuHo2S4", "space_group": "Pnma", "property": "Bader charges", "method": {"name": "r²SCAN, with Bader's analysis of the density", "program": "our DFT code", "known_error": "In our tests on ten compounds of lanthanides with 4f in the core, our DFT code's charge on the lanthanide was 0.03 to 0.08 e higher than VASP's, and no other element's differed by more."}, "notes": ["Sites are numbered by element in the order of the structure's list, and are given only where an element's atoms differ by 0.05 e or more.", "A Bader charge is not an oxidation state: in a salt it's usually smaller, and in an alloy it also counts how the atoms share the space.", "Our own script averages the atoms' charges, and gives any maximum of the density on a bond between two like atoms of a non-metal or metalloid to those atoms.", "The remaining notes are on the crystal's structure and ground state.", "Ho is calculated as trivalent, with its 4f electrons held in the core, so their moment and levels are left out. Its PAW file is pslibrary's, regenerated with an added f projector that was set by agreement with VASP.", "r²SCAN can make the volume of a compound of divalent Eu 5% too small.", "r²SCAN puts europium's filled 4f states too high, so the real gap may be much wider than r²SCAN's.", "r²SCAN can choose the wrong magnetic order, or give one to a crystal that really has none."], "caution": "The crystal's structure or ground state is in some doubt; see the notes after the results.", "structure": {"cell": {"a": 11.872, "b": 3.946, "c": 14.192}, "sites": [["Eu", "4c", 0.2425, 0.25, 0.1622], ["Ho", "4c", 0.0673, 0.25, 0.3893], ["Ho", "4c", 0.0821, 0.25, 0.8999], ["S", "4c", 0.0877, 0.25, 0.5789], ["S", "4c", 0.2929, 0.25, 0.823], ["S", "4c", 0.3686, 0.25, 0.5287], ["S", "4c", 0.4764, 0.25, 0.2843]], "relaxed_in": "r²SCAN", "starting_structure": "a calculated one from the Materials Project"}, "values": {"mean_charges_e": {"Eu": 1.54, "Ho": 1.96, "S": -1.37}, "charges_of_unlike_sites_e": {"S1": -1.36, "S2": -1.39, "S3": -1.38, "S4": -1.33}, "mean_basin_volumes_Å3": {"Eu": 20.1, "Ho": 15.2, "S": 29.0}}, "ground_state": {"method": "r²SCAN", "program": "our DFT code", "energy_above_hull_meV_per_atom": 0, "magnetic_order_without_the_4f_moments_of_Ho": "antiferromagnetic", "kind_of_order_is_decided_in_this_method": false}, "notes_on_the_results": {"notes": ["The remaining notes are on the crystal's structure and ground state.", "The magnetic order is undecided, since the lowest states are too close to rank with confidence."]}, "run_times": {"this_property": ["Our DFT code, r²SCAN single point with Bader charges (28 atoms, 56 k-points, spin-polarised): 3.0 min on 16 vCPUs (AMD EPYC)."]}}